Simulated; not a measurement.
{"property": "hyperfine couplings of a paramagnetic defect, as ESR and ENDOR would see them", "host": "polar orthorhombic HfO₂", "formula": "HfO2", "defect": "F on a site of O next to La on a site of Hf", "symbol": "F_O–La_Hf", "charge": 1, "spin_S": "1/2", "lies_on": "site 1 of O's 2 kinds (3 Hf at a mean 2.10 Å in the crystal)", "method": "Every coupling is calculated by DFT, and not measured, in the plane-wave PAW program VASP 6.6.1 (a patched build), with the tensors as in Szász, Hornos, Marsman and Gali (Phys. Rev. B 88, 075202). Each is under its method's name: the screened hybrid HSE06; DD-PBE0, an unscreened hybrid with a share of 1/ε∞ = 0.212 of exact exchange (with ε∞ from r²SCAN in our DFT code); the meta-GGA r²SCAN; or the GGA PBEsol. With less exact exchange a trapped carrier tends to spread further. The cell has 144 sites, on r²SCAN's lattice from our DFT code, with the Γ point alone, a cutoff of 400 eV and the PAW files F, Hf_sv, La_GW and O. The starting structure and the spin came from an earlier search over sites, shapes and spins, in r²SCAN and HSE06 in our DFT code. HSE06 relaxed it at that spin, aiming at forces under 0.05 eV/Å. Each method was then made self-consistent at that one structure and spin, from HSE06's orbitals. The contact term includes VASP's perturbative term for the core's polarisation at F and O, which VASP finds with a GGA's potential in every method. It leaves out the frozen core's polarisation at Hf and La. No quadrupole coupling is given for La and Hf, as the field gradient there depends too much on the PAW file or on spin–orbit coupling. The calculation is scalar-relativistic, with no spin–orbit coupling, and so has no g shift and no orbital term. It has no vibrations either. Nuclear spins, moments and abundances are from EasySpin's table, after Stone (IAEA INDC(NDS)-0658 and 0650).", "lab_check": "For nuclei other than transition-metal guests' own, the method passed its check against 73 measured couplings of 45 centres: HSE06's median error in a coupling's size was 7%, with 65 within 30%. DD-PBE0's was 7%, r²SCAN's 10% and PBEsol's 19%. HSE06's median error in 16 measured quadrupole couplings' sizes was 8%, and 58 of 71 centres had the point group of their source's model. Signs weren't checked, and many of the measured values were read from abstracts or from others' tables. Another 8 measured centres have no finished calculation.", "known_error": "In tests in HSE06 on a few centres, the largest coupling of the atom with the most spin changed by up to 7% in a cell twice as large (5 centres, in SiC, AlN, Si₃N₄ and HfO₂), by up to 3% with a higher cutoff and finer grids (9 centres), and by under 1% when relaxed further (10). In the first two of those tests, weaker couplings changed by up to 11% and 6%. All of those were at the Γ point. For five more centres in smaller cells of InGaZnO₄, In₂O₃ and ZnO, three of them at a mean-value point, the higher cutoff and finer grids changed none by over 4%. In narrower gaps the spin reaches further, and the errors are larger: for Se⁺ in Si, in PBEsol, 512 sites on a mesh changed the nearest Si's coupling by about 20%, and a weaker one by over a factor of two. Each PAW file was tested on a few small radicals or free ions, against all-electron X2C in PySCF in the same functional, with the coupling's operator by our own code. Each isotope below has VASP's error in a for the worst test with s-like spin, and for the worst with pure p or d spin, whose a comes from polarisation alone, where there was such a test. Those errors are percentages of the all-electron HSE06 value, and a positive one lies on the side away from zero. With p or d spin, much of r²SCAN's and PBEsol's difference from HSE06 in a is this error in the core's treatment, so b and the atoms' spins compare the functionals more fairly. The field gradients weren't tested in that way. Quadrupole couplings of B, Zn, Ga, Ge and In may be somewhat off. Searching 61 defects again, with three times the random moves, found a lower state at 7 of their 183 stable charges (4%).", "definitions": "Couplings are for H = S·A·I, with the state's whole spin S, and include the sign of the isotope's magnetic moment. The isotropic part a is the contact term. The axial part b is half of the dipolar principal value of largest size, so an axial tensor has a + 2b along its axis and a − b across it. At g = 2, 28.0 MHz splits a line by 1 mT. Vzz is the electric field gradient's principal value of largest size, and η is |Vxx − Vyy|/|Vzz|. In the methods other than HSE06, b and Vzz are from the principal values whose axes lie nearest to HSE06's. An atom's spin is the net spin, in electrons, of all the space that is nearer to it than to any other atom, so a vacancy's is shared among its neighbours. The parts by angular momentum are those within its PAW sphere, which misses much of a diffuse orbital and can take in some of a neighbour's. Places are in Å from the defect's middle. They and the axes are in the Cartesian frame of the primitive cell below. A small v is a vacancy.", "notes": ["The search met a lower state, at this charge or another, in which the host had rearranged further or another defect had formed. That state wasn't taken as a start.", "In the search for starts this host's cell held electrons even around isovalent Zr, so a weakly held electron may be partly the host's own."], "structure_in_HSE06": {"in_words": "One La lies on a 7-fold site of Hf, with 7 O at 2.29 to 2.97 Å and 1 F at 2.46 Å. One F lies 0.30 Å from a 3-fold site of O, with 2 Hf at 2.11 to 2.18 Å, 1 La at 2.46 Å and 4 O at 2.59 to 2.63 Å. Those two atoms are 2.46 Å apart.", "atoms_as_element_x_y_z_spin": ["La -0.35 -0.48 -1.08 0.03", "F 0.35 0.48 1.08 0.00", "Hf -0.66 2.26 1.57 0.00", "Hf 2.17 -0.63 1.58 0.00", "O -1.71 -1.66 0.32 0.00", "O -1.13 1.58 -1.79 0.52", "O 1.63 0.51 -1.84 0.00", "O -1.92 -1.68 -2.38 0.00", "O 0.92 -2.04 -2.36 0.00", "O 1.06 -1.89 0.30 0.01", "O 1.55 0.39 3.37 0.00", "O -2.19 1.04 0.69 0.00", "O 2.89 1.09 0.77 0.00", "O -1.11 1.13 3.31 0.00", "O 0.96 3.03 0.23 0.00", "O -1.79 3.48 -2.26 0.40"]}, "spin_on_all_atoms_by_element": {"HSE06": {"F": 0.0, "Hf": -0.02, "La": 0.03, "O": 0.99}, "DD-PBE0": {"F": 0.0, "Hf": -0.02, "La": 0.03, "O": 0.99}, "r²SCAN": {"F": 0.0, "Hf": -0.02, "La": 0.03, "O": 0.99}, "PBEsol": {"F": 0.0, "Hf": -0.01, "La": 0.04, "O": 0.98}}, "isotopes": {"¹³⁹La": {"I": "7/2", "γ/2π_MHz/T": 6.061, "Q_barn": 0.2, "natural_abundance_percent": 99.91, "tests_on_radicals": {"with pure d spin": "none", "with s-like spin": {"all_electron_a_in_HSE06_MHz": 2920, "VASP's_error_percent": {"HSE06": -8, "r²SCAN": -11, "PBEsol": -17}}, "VASP's_error_in_b_in_HSE06_percent": -2}}, "¹⁹F": {"I": "1/2", "γ/2π_MHz/T": 40.078, "natural_abundance_percent": 100.0, "tests_on_radicals": {"with s-like spin": {"all_electron_a_in_HSE06_MHz": 999, "VASP's_error_percent": {"HSE06": -1, "r²SCAN": 7, "PBEsol": 0}}, "with pure p spin": {"all_electron_a_in_HSE06_MHz": 153, "VASP's_error_percent": {"HSE06": 32, "r²SCAN": 205, "PBEsol": 59}}, "VASP's_error_in_b_in_HSE06_percent": 1}}, "¹⁷O": {"I": "5/2", "γ/2π_MHz/T": -5.774, "Q_barn": -0.0256, "natural_abundance_percent": 0.038, "tests_on_radicals": {"with s-like spin": {"all_electron_a_in_HSE06_MHz": -275, "VASP's_error_percent": {"HSE06": 3, "r²SCAN": 15, "PBEsol": 6}}, "with pure p spin": {"all_electron_a_in_HSE06_MHz": -58.8, "VASP's_error_percent": {"HSE06": 5, "r²SCAN": 69, "PBEsol": 19}}, "VASP's_error_in_b_in_HSE06_percent": 2}}, "¹⁷⁷Hf": {"I": "7/2", "γ/2π_MHz/T": 1.728, "Q_barn": 3.37, "natural_abundance_percent": 18.6, "tests_on_radicals": {"with pure d spin": "none", "with s-like spin": {"all_electron_a_in_HSE06_MHz": 511, "VASP's_error_percent": {"HSE06": 10, "r²SCAN": 10, "PBEsol": 12}}, "VASP's_error_in_b_in_HSE06_percent": -7}}}, "about_the_shells": "No symmetry was imposed on the runs. The approximate point group has those of the crystal's operations that keep the nearby atoms within 0.07 Å (0.2 Å in a flexible network, if its bonds match), and the main spins and their couplings within 15%, in HSE06 or on a mesh if one was run. Spins and tensors are averaged over it, since the supercell and its k-point often have less symmetry than the defect. Where they split like nuclei by more than that, the group found is too low. A shell is the nuclei of one element that lie about as far from the defect's middle and whose principal values match within about 5% of the largest, by symmetry or by chance. Its values are their mean, and its place, neighbours and axis are those of one of them. Only the defect's own atoms, those with the most spin and the most strongly coupled are given, and none that lies nearly as close to the defect's image in the next cell. The values are for one frozen structure, whose spin can be gathered on fewer atoms than ESR finds. A real centre that hops or tunnels between like distortions shows their average, and one on another of the host's sites may differ.", "approximate_point_group": "C1", "shells": [{"nucleus": "¹³⁹La", "count": 1, "role": "the defect's own", "place_Å": "-0.35 -0.48 -1.08", "from_the_nearest_atom_with_the_most_spin_Å": 2.31, "neighbours": "7 O at 2.29 to 2.97 Å and 1 F at 2.46 Å", "spin_on_each_atom": {"HSE06": 0.033, "DD-PBE0": 0.033, "r²SCAN": 0.034, "PBEsol": 0.037}, "spin_in_its_sphere_in_HSE06": {"s": 0.004, "p": 0.019, "d": 0.008, "f": 0.005}, "isotropic_a_MHz": {"HSE06": 112, "DD-PBE0": 106, "r²SCAN": 116, "PBEsol": 58.5}, "axial_b_MHz": {"HSE06": 49.7, "DD-PBE0": 50.2, "r²SCAN": 52.8, "PBEsol": 54.5}, "principal_values_in_HSE06_MHz": [211, 62.3, 61.5], "axis_of_b_in_HSE06": "-0.36 0.85 -0.38"}, {"nucleus": "¹⁹F", "count": 1, "role": "the defect's own", "place_Å": "0.35 0.48 1.08", "from_the_nearest_atom_with_the_most_spin_Å": 3.41, "neighbours": "2 Hf at 2.11 to 2.18 Å and 1 La at 2.46 Å", "spin_on_each_atom": {"HSE06": 0.0, "DD-PBE0": 0.0, "r²SCAN": 0.0, "PBEsol": 0.0}, "isotropic_a_MHz": {"HSE06": 0.37, "DD-PBE0": 0.39, "r²SCAN": 0.34, "PBEsol": 0.57}, "core's_part_of_a_in_HSE06_MHz": -0.12, "axial_b_MHz": {"HSE06": 1.33, "DD-PBE0": 1.32, "r²SCAN": 1.25, "PBEsol": 1.24}, "principal_values_in_HSE06_MHz": [3.03, -1.38, -0.55], "axis_of_b_in_HSE06": "0.37 -0.13 0.92"}, {"nucleus": "¹⁷O", "count": 1, "role": "the one with the most spin in HSE06", "place_Å": "-1.13 1.58 -1.79", "neighbours": "1 O at 2.07 Å, 2 Hf at 2.09 to 2.10 Å and 1 La at 2.31 Å", "spin_on_each_atom": {"HSE06": 0.518, "DD-PBE0": 0.51, "r²SCAN": 0.482, "PBEsol": 0.429}, "spin_in_its_sphere_in_HSE06": {"s": 0.011, "p": 0.451}, "isotropic_a_MHz": {"HSE06": -60.3, "DD-PBE0": -56.0, "r²SCAN": -82.1, "PBEsol": -38.3}, "core's_part_of_a_in_HSE06_MHz": 73.6, "axial_b_MHz": {"HSE06": -85.8, "DD-PBE0": -84.4, "r²SCAN": -80.2, "PBEsol": -68.9}, "principal_values_in_HSE06_MHz": [-232, 26.0, 25.0], "axis_of_b_in_HSE06": "-0.21 0.96 -0.19", "quadrupole_coupling_eQVzz/h_MHz": {"HSE06": -8.88, "DD-PBE0": -8.68, "r²SCAN": -7.9, "PBEsol": -6.61}, "η_in_HSE06": 0.4}, {"nucleus": "¹⁷O", "count": 1, "place_Å": "-1.79 3.48 -2.26", "from_the_nearest_atom_with_the_most_spin_Å": 2.07, "neighbours": "1 O at 2.07 Å and 4 Hf at 2.19 to 2.33 Å", "spin_on_each_atom": {"HSE06": 0.402, "DD-PBE0": 0.4, "r²SCAN": 0.382, "PBEsol": 0.354}, "spin_in_its_sphere_in_HSE06": {"s": 0.011, "p": 0.347}, "isotropic_a_MHz": {"HSE06": -72.1, "DD-PBE0": -68.0, "r²SCAN": -85.6, "PBEsol": -47.4}, "core's_part_of_a_in_HSE06_MHz": 56.6, "axial_b_MHz": {"HSE06": -66.2, "DD-PBE0": -65.7, "r²SCAN": -62.8, "PBEsol": -56.4}, "principal_values_in_HSE06_MHz": [-205, -6.19, -5.75], "axis_of_b_in_HSE06": "-0.35 0.93 -0.13", "quadrupole_coupling_eQVzz/h_MHz": {"HSE06": -6.43, "DD-PBE0": -6.38, "r²SCAN": -5.9, "PBEsol": -5.2}, "η_in_HSE06": 0.26}, {"nucleus": "¹⁷⁷Hf", "count": 1, "place_Å": "-2.98 2.14 -0.97", "from_the_nearest_atom_with_the_most_spin_Å": 2.1, "neighbours": "7 O at 2.02 to 2.26 Å", "spin_on_each_atom": {"HSE06": -0.012, "DD-PBE0": -0.012, "r²SCAN": -0.011, "PBEsol": -0.008}, "spin_in_its_sphere_in_HSE06": {"s": -0.001, "d": -0.012}, "isotropic_a_MHz": {"HSE06": -25.4, "DD-PBE0": -24.1, "r²SCAN": -21.7, "PBEsol": -17.2}, "axial_b_MHz": {"HSE06": -0.85, "DD-PBE0": -0.83, "r²SCAN": -0.8, "PBEsol": -0.7}, "principal_values_in_HSE06_MHz": [-27.1, -25.4, -23.7]}, {"nucleus": "¹⁷⁷Hf", "count": 1, "place_Å": "-0.51 2.17 -3.70", "from_the_nearest_atom_with_the_most_spin_Å": 2.09, "neighbours": "7 O at 2.01 to 2.33 Å", "spin_on_each_atom": {"HSE06": -0.011, "DD-PBE0": -0.011, "r²SCAN": -0.01, "PBEsol": -0.006}, "spin_in_its_sphere_in_HSE06": {"s": -0.001, "p": -0.001, "d": -0.011}, "isotropic_a_MHz": {"HSE06": -24.4, "DD-PBE0": -23.1, "r²SCAN": -20.4, "PBEsol": -15.6}, "axial_b_MHz": {"HSE06": -1.04, "DD-PBE0": -1.01, "r²SCAN": -0.93, "PBEsol": -0.8}, "principal_values_in_HSE06_MHz": [-26.5, -24.0, -22.7], "axis_of_b_in_HSE06": "0.71 -0.28 -0.64"}, {"nucleus": "¹⁷⁷Hf", "count": 1, "place_Å": "-3.23 4.48 -3.58", "from_the_nearest_atom_with_the_most_spin_Å": 4.01, "neighbours": "7 O at 2.03 to 2.26 Å", "spin_on_each_atom": {"HSE06": 0.007, "DD-PBE0": 0.008, "r²SCAN": 0.007, "PBEsol": 0.008}, "spin_in_its_sphere_in_HSE06": {"p": 0.003, "d": 0.003}, "isotropic_a_MHz": {"HSE06": 14.0, "DD-PBE0": 13.7, "r²SCAN": 11.0, "PBEsol": 7.71}, "axial_b_MHz": {"HSE06": 5.02, "DD-PBE0": 5.1, "r²SCAN": 5.05, "PBEsol": 5.22}, "principal_values_in_HSE06_MHz": [24.0, 9.04, 8.83], "axis_of_b_in_HSE06": "0.77 -0.28 0.57"}, {"nucleus": "¹⁷O", "count": 1, "place_Å": "-1.10 6.11 -1.76", "from_the_nearest_atom_with_the_most_spin_Å": 4.54, "neighbours": "3 Hf at 2.03 to 2.14 Å", "spin_on_each_atom": {"HSE06": 0.018, "DD-PBE0": 0.02, "r²SCAN": 0.028, "PBEsol": 0.036}, "spin_in_its_sphere_in_HSE06": {"p": 0.017}, "isotropic_a_MHz": {"HSE06": -2.81, "DD-PBE0": -2.69, "r²SCAN": -4.29, "PBEsol": -2.03}, "core's_part_of_a_in_HSE06_MHz": 2.76, "axial_b_MHz": {"HSE06": -3.39, "DD-PBE0": -3.6, "r²SCAN": -4.74, "PBEsol": -5.79}, "principal_values_in_HSE06_MHz": [-9.59, 0.62, 0.54], "axis_of_b_in_HSE06": "0.41 0.83 0.39", "quadrupole_coupling_eQVzz/h_MHz": {"HSE06": 1.52, "DD-PBE0": 1.46, "r²SCAN": 1.29, "PBEsol": 1.11}, "η_in_HSE06": 0.68}], "agreement_between_methods": {"about": "Each is against HSE06. The overlap is 1 − Σ|s − s′|/Σ(|s| + |s′|) over all atoms, and is 1 where their spins are the same. The counts and the mean are over the shells above that have a principal value of 5 MHz or more in HSE06, and the mean is of the changes' sizes, in the principal value whose axis lies nearest to that of HSE06's largest. DD-PBE0 has nearly HSE06's share of exact exchange in this host, so their agreement is little test.", "DD-PBE0": {"overlap_of_the_atoms'_spins": 0.99, "shells_with_the_same_sign_of_a": "7 of 7", "same_strongest_shell": true, "mean_change_in_the_largest_principal_value_percent": 3}, "r²SCAN": {"overlap_of_the_atoms'_spins": 0.94, "shells_with_the_same_sign_of_a": "7 of 7", "same_strongest_shell": true, "mean_change_in_the_largest_principal_value_percent": 14}, "PBEsol": {"overlap_of_the_atoms'_spins": 0.87, "shells_with_the_same_sign_of_a": "7 of 7", "same_strongest_shell": true, "mean_change_in_the_largest_principal_value_percent": 28}}, "host_crystal": {"space_group": "Pca2_1", "primitive_cell_Å": ["0.0000 5.0301 0.0000", "0.0000 0.0000 5.0588", "5.2461 0.0000 0.0000"], "supercell_matrix": [[-2, 1, -1], [1, -2, -1], [-1, -2, 1]], "nearest_image_Å": 12.4}, "run_times": ["a rough start in PBEsol or PBEsol+U, an HSE06 relaxation, and the couplings in HSE06 and then in the three other methods, in VASP (144 atoms): 7,491 s on 16 vCPUs (Intel Xeon)."]}